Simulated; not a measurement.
{"formula": "CaF2", "space_group": "Fm-3m", "property": "relaxed structure and ground state", "method": {"name": "r²SCAN+rVV10", "program": "dft", "in_general": "The crystal is relaxed with density functional theory in a plane-wave PAW code, using r²SCAN+rVV10, with spin. That is r²SCAN, a meta-GGA functional, with the nonlocal rVV10 term for dispersion forces. DFT starts from a learned potential's guess (PET-MAD or PET-OMat) where that lies near the starting structure, and from the starting structure too where the guess goes far. A few collinear magnetic orders are tried wherever a moment survives, and the relaxation keeps the starting symmetry unless such an order lowers it. All this is at 0 K, for perfectly ordered crystals, without zero-point energy, spin–orbit coupling or a Hubbard U."}, "values": {"volume_Å3_per_atom": 13.25, "density_g_per_cm3": 3.26, "formation_energy_eV_per_atom": -4.289, "cohesive_energy_eV_per_atom": 5.62, "band_gap_eV": 7.97, "least_direct_gap_eV": 8.24, "magnetic_order": "none"}, "structure": {"cell": {"a": 5.417}, "sites": [["Ca", "4a", 0, 0, 0], ["F", "8c", 0.25, 0.25, 0.25]], "relaxed_in": "r²SCAN+rVV10", "starting_structure": "a measured one from the Crystallography Open Database", "before_relaxation": {"space_group": "Fm-3m", "cell": {"a": 5.463}, "sites": [["Ca", "4a", 0, 0, 0], ["F", "8c", 0.25, 0.25, 0.25]]}}, "measured": ["Measured at 298 K: a = 5.463 Å (Schreyer et al., Journal of Applied Crystallography, 2014; COD 2300449). The relaxed volume is 2.5% smaller."], "notes_on_the_results": {"notes": ["Relaxed CaF₂: space group Fm-3m, 3 atoms in the primitive cell, 13.25 Å³ per atom, 3.26 g/cm³", "Neighbours: Ca has 8 F at 2.35 Å [CaF₈ cube]. F has 4 Ca at 2.35 Å. The shortest Ca–Ca distance is 3.83 Å.", "Formation energy: −4.289 eV per atom, from fcc Ca (space group Fm-3m) and F₂ molecules.", "Cohesive energy: 5.62 eV per atom, from free atoms. The elements' own are Ca 2.21, F 0.89.", "Magnetism: no moments survive from a start with parallel spins.", "Band gap (r²SCAN+rVV10): 7.97 eV, indirect, from X to Γ. The least direct gap is 8.24 eV, at Γ."]}, "run_times": {"this_calculation": ["r²SCAN+rVV10 single point, 2 runs (3 atoms): 2 s (1,024 k-points) and 9 s (6×6×6 k-mesh, spin-polarised) on 4 vCPUs (Intel Xeon).", "r²SCAN+rVV10 relaxation (3 atoms, 6×6×6 k-mesh, 4 steps): 24 s on 4 vCPUs (Intel Xeon).", "r²SCAN+rVV10 single point with band energies, 2 runs (3 atoms, 6×6×6 k-mesh): 3 s (bands at 68 k-points) and 7 s (bands at 12 k-points) on 4 vCPUs (Intel Xeon).", "Together these used 3.0 vCPU-minutes."]}}